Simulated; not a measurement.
{"formula": "K2MnRh2S6", "space_group": "C2/m", "property": "refractive index and optical absorption", "method": {"name": "r²SCAN by independent particles, moved to HSE06's gap, without excitons, local fields, phonons or spin–orbit coupling", "program": "dft", "known_error": "We have no test on magnets, and in our tests on 54 other crystals with direct gaps over 1.2 eV, it missed the refractive index measured below the gap by 3% on average."}, "notes": ["In a magnet one shift for all transitions is crude, and those within an ion's own shell, which colour many such crystals, are missing.", "The onsets share the error of HSE06's gap. In our tests on 44 magnetic insulators of 3d metals, HSE06 missed the measured gap, mostly an edge of absorption, by 0.7 eV on average, and was usually too wide.", "The remaining notes are on the crystal's structure and ground state.", "r²SCAN can choose the wrong magnetic order, or give one to a crystal that really has none."], "caution": "The crystal's structure or ground state is in some doubt; see the notes after the results.", "structure": {"cell": {"a": 6.143, "b": 10.659, "c": 7.497, "beta": 106.16}, "sites": [["K", "4g", 0, 0.1679, 0], ["Mn", "2c", 0, 0, 0.5], ["Rh", "4h", 0, 0.3326, 0.5], ["S", "4i", 0.2748, 0, 0.33], ["S", "8j", 0.2237, 0.1647, 0.6695]], "relaxed_in": "r²SCAN", "starting_structure": "a calculated one from the Alexandria database"}, "values": {"refractive_index_at_long_wavelengths": 2.99, "electronic_permittivity": 8.96, "refractive_index_at_589_nm": 3.14, "refractive_index_at_589_nm_by_polarisation": {"nearly perpendicular to the ab plane": 2.36, "at 29° from a": 3.45, "at 30° from b": 3.49}, "birefringence_at_long_wavelengths": 0.727, "birefringence_at_589_nm": 1.131, "abbe_number": null, "onset_of_direct_absorption_at_1_per_μm_eV": 1.66, "onset_above_band_gap_eV": 0.09, "onset_of_direct_absorption_at_10_per_μm_eV": 1.74, "direct_absorption_at_589_nm_per_μm": 15, "efficiency_of_an_ideal_solar_cell_0.5_μm_thick_by_direct_absorption_percent": 27.9}, "ground_state": {"method": "r²SCAN", "program": "dft", "energy_above_hull_meV_per_atom": 0, "magnetic_order": "antiferromagnetic"}, "notes_on_the_results": {"notes": ["Every transition is moved up by 0.52 eV, which makes the least direct gap 1.64 eV, as in HSE06. The band gap in HSE06 is 1.57 eV, and without phonons nothing is absorbed between the two.", "The transition across r²SCAN's least direct gap is weak: its Kane energy 2|p|²/m is 0.19 eV, as a mean over polarisations. That is summed over the 2 transitions within about 0.03 eV of the lowest. The first transition at that point whose mean Kane energy is 1 eV or more lies 1.23 eV higher.", "The polarisations' onsets lie close together: their spread, from where one reaches 1 per μm to where all do, is 0.03 eV.", "Up to 9 eV, the mean ε₂, smoothed by 0.1 eV, has 5 peaks, of which the lowest in energy and the most prominent are 7.2 at 1.9 eV, 11 at 2.5 eV, 12 at 3.6 eV and 6.4 at 5.1 eV.", "Light of 589 nm lies above the direct gap, so the index there is the real part of a complex one, which we haven't tested and which can change fast with the wavelength. The mean index doesn't rise from 656 nm to 486, where it is 3.78 and 3.23, so it has no Abbe number.", "Sunlight (AM1.5G) offers 26.6 mA/cm² above the band gap of 1.57 eV, of which a film 500 nm thick on a mirror, with no reflection at its front, absorbs 23.9 by direct transitions. With only the radiative loss of a perfect absorber with that gap, a film's efficiency would be 27.9%.", "The remaining notes are on the crystal's structure and ground state.", "Without a U, the gap in r²SCAN of a compound with moments on an open d shell can be several times too narrow."]}, "run_times": {"this_property": ["HSE06 single point with band energies (22 atoms, 18 k-points, bands at 9 k-points, spin-polarised): 48 s on 16 vCPUs (AMD EPYC).", "r²SCAN single point with independent-particle optics (22 atoms, 90 k-points, 222 bands, k·p interpolation between the k-points, spin-polarised): 92 s on 16 vCPUs (AMD EPYC).", "r²SCAN single point with independent-particle optics (22 atoms, 90 k-points, 1 k-point for the optics, 62 empty bands, spin-polarised): 61 s on 16 vCPUs (AMD EPYC).", "Together these used 54 vCPU-minutes."]}}